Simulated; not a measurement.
{"material": "amorphous SiO₂/largely crystalline HfO₂ with an oxide layer of 75% Yb and 25% Ba", "family": "dipole layers between amorphous silica and largely crystalline hafnia", "design": {"dopant": "Ba", "codopant": "Yb", "share": 75}, "added_cations_1e14_per_cm2": {"Ba": 1.81, "Yb": 5.44}, "method": "Learned potentials made this structure. NEP89 quenched the two films, and PET-MAD relaxed them, and then, with every mass set to 25 u, melted the middle of the stack at 5000 K, held it at 3200 K for 4.5 ps, cooled it to 1400 K in 9 ps and then to 100 K, and relaxed it. r²SCAN in VASP at 420 eV (PAW, Γ point, dipole correction) then relaxed it for up to 12 steps, towards 0.12 eV/Å. Atoms tagged 0 stayed where the potentials put them, and those tagged 2 moved as one body. A threshold shift is the vacuum step of a blank, which is the same stack with a layer of HfO₂, less this stack's. The learned potential is poor for open 4f shells, so it melted Lu in place of Yb, and only the DFT relaxation tells the two apart. There Yb is trivalent, with its 4f electrons held in the core, so their levels are left out of the gap. Our DFT code has no PAW file of Eu, Gd or Yb with 4f in the core, so VASP calculated these cells. The undoped ones are our DFT code's.", "check_against_measurements": "This method missed its check: for six elements, differences between mean shifts were 0.32 V off, where 0.25 was allowed and predicting no change gives 0.44. That supports a large change's direction, and not its size. The other quantities are unchecked. No measured shift was compared for Ba. No measured shift was compared for Yb.", "limits": "There is no silicon channel, gate metal or fixed charge, and the layer was put at the interface by hand. The potentials have no explicit long-range electrostatics. PET-MAD's energies favour large dipoles more than r²SCAN's do, so it probably exaggerates differences between layers. The slab's free faces can set its gap. The melt's height is fixed by an assumed volume for each oxide, which the added thickness mostly repeats.", "note": "This is one small glass. Its step scatters from glass to glass by 0.6 to 1.2 V, depending on the layer, so only the mean of many is a prediction. A state's shares are of its weight inside VASP's PAW spheres, and another division would give other shares.", "zero_of_the_shifts": "The blank only adds HfO₂ to HfO₂, which should shift nothing, yet its vacuum step lies 0.26 ± 0.05 V from that of the stack with no layer, for an unknown cause. So the zero of these shifts is unsure by about that much, and those from the blank were mostly more negative than the measured ones.", "threshold_shift_of_all_cells_V": {"mean": -0.688, "standard_error": 0.084, "cells": 128, "mean_from_the_stack_with_no_layer": -0.423}, "r2SCAN": {"vacuum_step_hafnia_less_silica_eV": -1.193, "slab_gap_eV": 3.992, "highest_filled_state_shares": {"Si": 0.01, "O": 0.94, "Hf": 0.0, "Ba": 0.0, "Yb": 0.06}, "lowest_empty_state_shares": {"Si": 0.0, "O": 0.13, "Hf": 0.86, "Ba": 0.0, "Yb": 0.0}, "threshold_shift_V": -0.048, "largest_force_left_eV_per_angstrom": 0.513, "dopants": {"Ba": {"effective_coordination_number": 5.84, "oxygen_bond_angstrom": 2.748, "share_of_its_oxygens_on_Si": 0.73, "share_of_its_oxygens_on_Hf": 0.36}, "Yb": {"effective_coordination_number": 5.11, "oxygen_bond_angstrom": 2.187, "share_of_its_oxygens_on_Si": 0.5, "share_of_its_oxygens_on_Hf": 0.54}}, "Si_O_Si_bridges": 40, "oxygens_on_one_Si": 16, "O_O_bonds": 0}, "structure_from_the_learned_potentials": {"cell_angstrom": [10.5, 10.5, 29.0], "elements": "Si Si O O O O Si Si O Si Si Si O O Si O O O O O Si Si Si O Si Si O O Si Si O Si O O O O O Si Si O O O O O O O O O O O Si O Si O O O Si O O O Si O O O O O O O O Si Si O O O O O Hf Hf Hf O O O Hf O O O O O Hf O Hf O Hf O O O O Hf O O Hf O Hf Hf Hf O O Hf Hf O Hf O O O O O Hf O O O O O Hf Hf Hf O Hf O Hf O O O O O O Hf O O O O O Hf O Hf O Ba Yb Yb O O Yb O Yb O O O O O O Yb Yb Ba O", "tags": "1110111010001000001010101001111100010000111001100100101001011110011001011121111112121222212121211222122211121122221211122121211222111122222211211111111111111111111", "positions_angstrom": [[3.18, 8.292, 12.52], [8.315, 0.953, 9.16], [2.055, 5.799, 9.51], [2.651, 1.291, 7.134], [4.519, 8.814, 13.242], [5.772, 1.405, 14.141], [4.103, 1.65, 14.49], [8.625, 1.405, 6.025], [1.531, 5.916, 16.088], [2.862, 2.906, 7.065], [1.826, 6.92, 8.418], [10.411, 3.842, 5.975], [3.021, 6.755, 12.014], [6.499, 3.457, 7.298], [7.624, 4.631, 7.342], [4.256, 3.054, 6.143], [7.015, 5.874, 6.518], [8.949, 10.359, 5.602], [3.307, 0.768, 15.56], [7.37, 8.236, 5.476], [0.08, 0.162, 10.93], [3.783, 0.12, 7.172], [2.247, 4.213, 9.76], [3.461, 9.398, 6.141], [7.963, 7.22, 15.021], [7.291, 8.768, 8.683], [8.755, 1.414, 7.668], [4.842, 5.261, 12.986], [6.255, 2.899, 14.716], [7.928, 6.034, 10.194], [3.291, 9.121, 11.068], [3.307, 5.242, 12.48], [2.096, 7.242, 5.272], [6.136, 8.044, 7.793], [7.091, 1.838, 5.539], [9.686, 2.496, 19.96], [9.135, 4.276, 6.888], [0.604, 6.722, 5.759], [6.324, 7.329, 6.329], [3.176, 3.6, 8.523], [1.975, 8.481, 13.61], [8.069, 8.861, 15.246], [7.986, 2.122, 10.187], [7.843, 4.937, 8.906], [9.776, 2.42, 5.393], [7.047, 6.65, 13.753], [1.547, 0.211, 10.142], [1.421, 3.504, 6.558], [3.222, 7.095, 7.594], [7.527, 7.646, 9.883], [3.409, 7.758, 6.116], [8.639, 8.682, 7.724], [6.439, 5.409, 12.914], [4.869, 7.239, 5.607], [10.346, 9.495, 12.003], [10.0, 7.893, 5.494], [8.78, 8.806, 6.075], [1.59, 8.363, 9.105], [7.026, 10.352, 8.931], [9.345, 5.702, 10.803], [8.745, 3.049, 16.69], [6.837, 5.506, 11.349], [0.856, 3.478, 9.859], [5.224, 0.85, 6.947], [3.758, 9.966, 8.633], [0.021, 1.598, 11.654], [3.032, 4.187, 11.242], [0.204, 5.249, 5.138], [0.657, 6.54, 7.376], [2.529, 9.533, 9.682], [5.748, 2.313, 6.426], [9.478, 0.0, 9.754], [4.444, 2.599, 19.683], [2.032, 2.511, 20.276], [8.071, 2.506, 23.856], [10.117, 7.764, 18.251], [8.601, 7.565, 19.653], [3.229, 4.217, 19.858], [3.523, 7.606, 19.849], [4.292, 9.535, 20.044], [2.493, 4.333, 17.999], [2.822, 6.01, 23.85], [8.625, 0.888, 20.073], [0.013, 2.508, 23.799], [0.403, 9.706, 16.46], [8.073, 6.004, 23.851], [2.815, 9.509, 23.854], [10.467, 7.761, 21.842], [9.218, 7.757, 23.429], [4.634, 3.157, 15.175], [6.631, 9.505, 22.329], [4.878, 0.712, 18.182], [9.219, 0.754, 23.431], [2.305, 7.796, 18.241], [7.744, 4.252, 22.04], [8.076, 3.512, 18.125], [2.44, 4.794, 13.786], [3.965, 0.757, 23.429], [5.217, 0.756, 21.844], [7.746, 0.753, 22.043], [1.211, 1.202, 16.168], [5.218, 7.755, 21.842], [3.965, 7.758, 23.426], [3.968, 4.258, 23.431], [5.943, 9.6, 18.826], [7.278, 6.455, 16.306], [9.726, 5.694, 19.474], [1.382, 6.01, 22.323], [2.989, 4.598, 15.998], [1.986, 6.003, 20.213], [6.631, 6.004, 22.328], [7.745, 7.757, 22.041], [5.217, 4.256, 21.846], [10.469, 0.757, 21.843], [7.253, 9.506, 20.357], [0.014, 6.009, 23.796], [0.96, 9.318, 18.467], [7.282, 6.034, 20.032], [0.646, 0.717, 14.339], [2.495, 7.761, 22.035], [2.496, 0.76, 22.038], [4.473, 5.878, 19.493], [6.63, 2.503, 22.329], [6.066, 2.407, 18.456], [1.379, 9.51, 22.324], [1.784, 9.593, 20.261], [5.787, 6.085, 17.636], [0.009, 9.51, 23.799], [1.382, 2.509, 22.326], [2.82, 2.509, 23.855], [4.398, 6.034, 16.233], [4.96, 7.971, 18.146], [7.059, 2.491, 20.25], [2.03, 0.592, 18.072], [5.256, 9.505, 23.797], [9.218, 4.254, 23.427], [5.262, 2.505, 23.803], [5.264, 6.009, 23.802], [8.067, 9.506, 23.862], [2.496, 4.259, 22.04], [9.675, 10.006, 19.155], [8.659, 4.162, 20.005], [10.468, 4.255, 21.841], [3.211, 0.871, 19.718], [1.656, 3.028, 15.458], [3.615, 8.508, 15.734], [8.752, 9.861, 17.018], [0.945, 6.031, 18.195], [9.534, 6.977, 14.56], [7.281, 2.622, 15.935], [1.3, 2.392, 13.132], [10.315, 3.88, 12.939], [9.589, 3.547, 10.926], [6.869, 3.957, 13.664], [9.654, 1.671, 16.749], [5.499, 4.117, 17.705], [3.422, 1.727, 13.051], [7.437, 0.68, 18.3], [7.543, 8.363, 18.16], [0.019, 9.121, 13.993], [0.14, 5.162, 14.542], [5.398, 0.226, 11.688], [9.521, 4.265, 16.056]]}, "structure_after_r2SCAN": {"cell_angstrom": [10.5, 10.5, 29.0], "elements": "Si Si O O O O Si Si O Si Si Si O O Si O O O O O Si Si Si O Si Si O O Si Si O Si O O O O O Si Si O O O O O O O O O O O Si O Si O O O Si O O O Si O O O O O O O O Si Si O O O O O Hf Hf Hf O O O Hf O O O O O Hf O Hf O Hf O O O O Hf O O Hf O Hf Hf Hf O O Hf Hf O Hf O O O O O Hf O O O O O Hf Hf Hf O Hf O Hf O O O O O O Hf O O O O O Hf O Hf O Ba Yb Yb O O Yb O Yb O O O O O O Yb Yb Ba O", "tags": "1110111010001000001010101001111100010000111001100100101001011110011001011121111112121222212121211222122211121122221211122121211222111122222211211111111111111111111", "positions_angstrom": [[3.576, 8.413, 12.375], [8.332, 0.925, 9.148], [1.973, 5.744, 9.478], [2.651, 1.291, 7.134], [4.95, 8.99, 12.972], [6.156, 1.568, 13.782], [4.492, 1.823, 14.146], [8.625, 1.405, 6.025], [1.92, 5.954, 15.885], [2.862, 2.906, 7.065], [1.826, 6.92, 8.418], [10.411, 3.842, 5.975], [3.568, 6.92, 11.719], [6.499, 3.457, 7.298], [7.624, 4.631, 7.342], [4.256, 3.054, 6.143], [7.015, 5.874, 6.518], [8.949, 10.359, 5.602], [3.793, 0.834, 15.186], [7.37, 8.236, 5.476], [0.072, 0.094, 10.86], [3.783, 0.12, 7.172], [2.481, 4.257, 9.851], [3.461, 9.398, 6.141], [8.459, 7.36, 14.771], [7.291, 8.768, 8.683], [8.755, 1.414, 7.668], [5.203, 5.415, 13.033], [6.67, 2.974, 14.521], [8.081, 6.065, 10.117], [3.359, 9.359, 11.047], [3.75, 5.44, 12.325], [2.096, 7.242, 5.272], [6.136, 8.044, 7.793], [7.091, 1.838, 5.539], [10.348, 2.638, 19.7], [9.135, 4.276, 6.888], [0.604, 6.722, 5.759], [6.324, 7.329, 6.329], [3.176, 3.6, 8.523], [2.443, 8.425, 13.544], [8.625, 8.993, 14.981], [8.0, 2.088, 10.178], [7.843, 4.937, 8.906], [9.776, 2.42, 5.393], [7.471, 6.84, 13.543], [1.515, 0.284, 10.039], [1.421, 3.504, 6.558], [3.222, 7.095, 7.594], [7.602, 7.652, 9.856], [3.409, 7.758, 6.116], [8.639, 8.682, 7.724], [6.791, 5.544, 12.869], [4.869, 7.239, 5.607], [10.58, 9.358, 11.856], [10.0, 7.893, 5.494], [8.78, 8.806, 6.075], [1.638, 8.347, 9.159], [7.026, 10.352, 8.931], [9.55, 5.712, 10.6], [9.236, 3.046, 16.307], [7.079, 5.489, 11.292], [1.284, 3.332, 10.412], [5.224, 0.85, 6.947], [3.758, 9.966, 8.633], [-0.163, 1.498, 11.608], [3.582, 4.4, 11.072], [0.204, 5.249, 5.138], [0.657, 6.54, 7.376], [2.529, 9.589, 9.68], [5.748, 2.313, 6.426], [9.45, -0.1, 9.703], [5.125, 2.675, 19.345], [2.752, 2.592, 19.938], [8.924, 2.597, 23.519], [10.834, 7.921, 18.164], [9.218, 7.636, 19.38], [3.936, 4.295, 19.514], [4.219, 7.737, 19.508], [5.022, 9.635, 19.761], [3.131, 4.443, 17.701], [3.674, 6.101, 23.513], [9.318, 1.021, 19.714], [0.865, 2.599, 23.462], [0.996, 9.757, 16.137], [8.926, 6.095, 23.514], [3.667, 9.6, 23.516], [11.319, 7.852, 21.505], [10.07, 7.848, 23.092], [5.04, 3.254, 14.936], [7.483, 9.596, 21.992], [5.525, 0.76, 17.841], [10.071, 0.846, 23.094], [2.993, 7.919, 17.91], [8.596, 4.343, 21.702], [8.69, 3.502, 17.787], [2.762, 5.053, 13.545], [4.817, 0.848, 23.092], [6.069, 0.846, 21.507], [8.598, 0.844, 21.706], [1.761, 1.274, 15.764], [6.07, 7.846, 21.505], [4.817, 7.849, 23.089], [4.82, 4.348, 23.093], [6.635, 9.686, 18.542], [7.796, 6.594, 16.053], [10.335, 5.746, 19.076], [2.234, 6.101, 21.986], [3.418, 4.722, 15.678], [2.726, 6.104, 19.904], [7.484, 6.095, 21.991], [8.597, 7.848, 21.704], [6.069, 4.347, 21.509], [11.321, 0.848, 21.506], [8.032, 9.587, 20.025], [0.866, 6.1, 23.459], [1.644, 9.458, 18.135], [7.959, 6.102, 19.809], [1.21, 0.75, 13.965], [3.347, 7.852, 21.698], [3.349, 0.851, 21.7], [5.148, 5.97, 19.144], [7.483, 2.594, 21.992], [6.714, 2.463, 18.113], [2.231, 9.601, 21.986], [2.534, 9.694, 19.905], [6.279, 6.132, 17.271], [0.861, 9.601, 23.461], [2.234, 2.6, 21.988], [3.672, 2.6, 23.518], [4.858, 6.119, 15.948], [5.651, 8.074, 17.853], [7.737, 2.573, 19.911], [2.684, 0.71, 17.697], [6.108, 9.596, 23.459], [10.071, 4.345, 23.089], [6.114, 2.596, 23.466], [6.116, 6.1, 23.465], [8.919, 9.597, 23.524], [3.348, 4.35, 21.702], [10.434, 10.322, 18.698], [9.26, 4.243, 19.611], [11.32, 4.346, 21.503], [3.884, 0.956, 19.336], [2.182, 3.106, 15.157], [4.286, 8.701, 15.488], [9.383, 10.023, 16.72], [1.604, 6.162, 17.979], [10.0, 7.062, 14.296], [7.705, 2.552, 15.703], [1.562, 2.393, 12.578], [10.573, 3.855, 12.783], [9.681, 3.568, 10.924], [7.301, 4.126, 13.594], [10.172, 1.694, 16.324], [6.152, 4.173, 17.367], [3.775, 1.948, 12.732], [8.064, 0.762, 18.007], [8.258, 8.481, 17.874], [0.506, 9.135, 13.843], [0.603, 5.25, 14.264], [5.644, 0.448, 11.346], [9.876, 4.282, 15.604]]}, "run_times": ["melt and quench of 2 cells with the learned potential PET-MAD, 64 runs (163 atoms): 3,443 to 9,035 s each on 4 vCPUs (AMD EPYC, Intel Xeon).", "r²SCAN relaxation in VASP, 128 runs (163 atoms): 1,469 to 5,126 s each on 16 vCPUs (AMD EPYC, Intel Xeon).", "HSE06 single point in VASP, 4 runs (163 atoms): 1,320 to 2,649 s each on 16 vCPUs (AMD EPYC, Intel Xeon)."]}